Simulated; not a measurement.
{"formula": "La2Sn", "space_group": "I4/mmm", "property": "electric field gradients and quadrupole couplings", "method": {"name": "r²SCAN", "program": "dft", "known_error": "These runs use the DFT code's usual PAW data, as the ground state did."}, "notes": ["The gradients are for atoms at rest. Vzz is the tensor's principal value of largest size. A coupling is the size of eQVzz/h, for the isotope's tabulated quadrupole moment Q (Stone, IAEA, INDC(NDS)-0833, 2021).", "Spin–orbit coupling is left out, which can move the gradients at and beside Sn. In our tests it moved some heavy elements' by next to nothing, and Bi's in Bi₂Se₃ by over half.", "The gradients are those of the magnetic state, whose order, uneven filling of the orbitals or slight distortion can give a site a gradient or an asymmetry that the structure's symmetry forbids. Where it makes a site's atoms differ, the largest is given. An NQR line leaves out the hyperfine field of that order, which would split it.", "The remaining notes are on the crystal's structure and ground state.", "r²SCAN can give a metal moments that are too large, or that the real one lacks, and can choose the wrong order."], "caution": "Some of these results are doubtful; see the notes after them.", "structure": {"cell": {"a": 4.313, "c": 10.318}, "sites": [["La", "4e", 0, 0, 0.3495], ["Sn", "2a", 0, 0, 0]], "relaxed_in": "r²SCAN", "starting_structure": "a calculated one from the Alexandria database"}, "values": {"sites": {"La": {"Vzz_1e21_V_per_m2": 15.5, "asymmetry": 0.0, "Vzz_axis": "along c (towards a neighbouring La)", "isotope": "139La", "quadrupole_coupling_size_MHz": 77.1, "highest_NQR_line_MHz": 16.5}, "Sn": {"Vzz_1e21_V_per_m2": 0.54, "asymmetry": 0.03}}}, "ground_state": {"method": "r²SCAN", "program": "dft", "energy_above_hull_meV_per_atom": 47, "magnetic_order": "antiferromagnetic"}, "notes_on_the_results": {"notes": ["At Sn, a coarser mesh of k-points may change the gradient by up to a quarter, or by 0.04 × 10²¹ V/m² where it is small.", "The remaining notes are on the crystal's structure and ground state.", "Another structure of this formula, one from Alexandria in space group Pnma, lies 46 meV per atom below the crystal.", "In its magnetic order, a distortion strains the crystal by up to 0.4%, which is averaged out in the structure that is given."]}, "run_times": {"this_property": ["r²SCAN single point with electric field gradients (6 atoms, 2,304 k-points, spin-polarised): 10 min on 16 vCPUs (Intel Xeon).", "r²SCAN single point with electric field gradients on a coarser k-mesh as a check (6 atoms, 960 k-points, spin-polarised): 1.9 min on 16 vCPUs (Intel Xeon).", "Together these used 3.2 vCPU-hours."]}}